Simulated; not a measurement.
{"formula": "LaPdPt2Al2", "space_group": "P-3m1", "property": "orbital make-up of the electronic states", "method": {"name": "r²SCAN, with Löwdin's projections of the states", "program": "our DFT code", "known_error": "In our tests on 61 crystals, our DFT code and VASP agreed within 0.05 eV on a centre and 1 point on a share nine times in ten, but another choice of orbitals often changes a share by 10 to 60% of itself, and typically moves a centre by 0.1 eV, or by 0.3 for an early metal's d and 0.7 for a metal's p."}, "notes": ["Our DFT code projects the states on free atoms' orbitals, made orthogonal by Löwdin's method, and our own script averages over energy, so counts and shares are approximate.", "A shell's centre is the mean energy of the middle 80% of its filled states, over all its element's atoms, and its marks are the means around their 10% and 90% points. Its count includes its share of the bonds, so a formally empty shell has one too.", "Energies are from the Fermi level, and states are counted down to −12 eV, or −17 for La 5d and Al 3p. A shell may have gaps between its marks, so its centre is a mean and needn't be a level. Weight in a distant band can pull a mark far out, and the centre too.", "Densities of states are of both spins, and are converged to about 5%, except beside narrow peaks and in dips. Those at the Fermi level are averaged over about 0.1 eV, so beside a steep edge they take in its tail.", "The rest of the states lies in shells that aren't named, such as most elements' outer s, or in no orbital, as between the atoms. Most metals' empty p shells aren't projected on, so their neighbours' counts and shares take in part of that weight.", "The d shell of La is wide enough to take in part of the neighbours' states, so its weight in the filled states and at the Fermi level can be too high.", "The f shell of La is empty in the free atom, so its count is mixed in from other states, and its weight in the filled states and at the Fermi level depends much on the projection.", "These states are calculated without spin–orbit coupling, which would split Pt 5d."], "values": {"filled_shells": {"La 5d": {"electrons_per_atom": 2.0, "centre_eV": -2.48, "lower_mark_eV": -5.7, "upper_mark_eV": -0.4}, "La 4f": {"electrons_per_atom": 0.2, "centre_eV": -1.95, "lower_mark_eV": -4.5, "upper_mark_eV": -0.3}, "Pd 4d": {"electrons_per_atom": 9.3, "centre_eV": -3.42, "lower_mark_eV": -5.7, "upper_mark_eV": -1.9}, "Pt 5d": {"electrons_per_atom": 9.0, "centre_eV": -3.79, "lower_mark_eV": -5.4, "upper_mark_eV": -2.3}, "Al 3p": {"electrons_per_atom": 2.1, "centre_eV": -3.85, "lower_mark_eV": -7.4, "upper_mark_eV": -0.6}}, "states_at_the_fermi_level_per_eV_per_atom": 0.45, "mean_states_per_eV_per_atom_in_ranges_from_the_fermi_level": {"−1.5 to 0 eV": 0.41, "−0.3 to 0 eV": 0.37, "0 to 0.3 eV": 0.54, "0 to 1.5 eV": 0.46}, "shares_at_the_fermi_level_percent": {"Al 3p": 38, "La 5d": 24, "Pt 5d": 12, "Pd 4d": 5, "La 4f": 3, "the rest": 18}, "states_at_the_fermi_level_per_eV_per_atom_of_its_element": {"La 5d": 0.65, "La 4f": 0.08, "Pd 4d": 0.15, "Pt 5d": 0.16, "Al 3p": 0.51}}, "structure": {"cell": {"a": 4.299, "c": 7.03}, "sites": [["La", "1a", 0, 0, 0], ["Pd", "1b", 0, 0, 0.5], ["Pt", "2d", "1/3", "2/3", 0.2821], ["Al", "2d", "1/3", "2/3", 0.6478]], "relaxed_in": "r²SCAN", "starting_structure": "a calculated one from the Alexandria database"}, "ground_state": {"method": "r²SCAN", "program": "our DFT code", "energy_above_hull_meV_per_atom": 0, "magnetic_order": "none"}, "notes_on_the_results": {"notes": ["Within 1.5 eV of the Fermi level the density of states, per eV and atom and averaged over about 0.1 eV, is highest (0.61) at +1.25 eV. Within 1.5 eV of the Fermi level it is lowest (0.26) at +0.70 eV."]}, "run_times": {"this_property": ["Our DFT code, r²SCAN single point with density of states (6 atoms, 500 k-points, 3,240-point k-mesh for the density of states): 14 s on 16 vCPUs (AMD EPYC)."]}}